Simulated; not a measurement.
{"formula": "Na4Al3Ta(PO4)6", "space_group": "P1", "property": "relaxed structure and formation energy", "method": {"name": "r²SCAN", "program": "dft", "known_error": "On oxides and halides in our tests, it missed measured formation enthalpies by 0.07 eV per atom and volumes by 1% on average. Its competing phases and elements may have used any of our builds. Put on one zero, their energies agreed within 0.13 meV per atom in nine of ten, but about one magnetic run in fifty ended in another state."}, "notes": ["A learned potential took the relaxation's first steps, and DFT finished it. No distortion of lower symmetry was looked for, except any that an order of spins or orbitals brings, so the crystal may be unstable against one.", "The values with spin–orbit coupling rest on a further run, with no atom moved. All the others leave it out.", "The hull is built from a list of measured and predicted phases of these elements, in the same method. Most of those were relaxed by a learned potential and then loosely by DFT, which in a few left the potential's cell as it was.", "In our tests the cohesive energies of 22 transition metals missed by 0.4 eV per atom on average, and a compound carries its elements' errors in proportion.", "A label such as Na1 counts that element's sites, in the structure's order.", "Our list of phases has no other structure of this formula, so none was compared.", "The relaxed crystal is itself among the listed phases, one from the Materials Project.", "In a wide-gap oxide of Ti, V, Nb, Ta, Mo or W, the gap in r²SCAN is typically 0 to 15% below the measured edge of absorption, by our tests."], "values": {"formation_energy_eV_per_atom": -2.717, "energy_above_hull_meV_per_atom": 2, "cohesive_energy_eV_per_atom": 5.65, "band_gap_eV": 4.13, "gap_is_direct": true, "least_direct_gap_eV": 4.13, "density_g_per_cm3": 3.43, "volume_Å3_per_atom": 11.75, "magnetic_order": "none", "formation_energy_with_spin_orbit_eV_per_atom": -2.717, "band_gap_with_spin_orbit_eV": 4.06, "least_direct_gap_with_spin_orbit_eV": 4.06, "dimensions_of_bonding": 3, "is_polar": true, "nearest_neighbours_Å": {"P–O": 1.5, "Al–O": 1.81, "Ta–O": 1.95, "Na–O": 2.3}, "neighbours": {"Na1 and Na3": "8 O at 2.31 to 2.78 Å [2 more O at 3.15 to 3.24 Å]", "Na2 and Na4": "6 O at 2.30 to 2.69 Å", "Al1, Al2 and Al3": "6 O at 1.81 to 2.02 Å [AlO₆ octahedron, uneven bonds, angles 82 to 98°]", "Ta": "6 O (2 at 1.95, 3 at 1.96 and 1 at 1.98 Å) [TaO₆ octahedron]", "P1, P2, P3, P4, P5 and P6": "4 O at 1.50 to 1.58 Å", "O1, O4, O5, O10, O15 and O23": "1 P at 1.51 to 1.53 Å, 1 Al at 1.86 to 1.90 Å (P–O–Al 142 to 149°) and 1 Na at 2.30 to 2.49 Å", "O2, O13, O21 and O22": "1 P at 1.52 Å, 1 Al at 1.91 to 1.93 Å (P–O–Al 143 to 151°) and 2 Na at 2.30 to 2.49 Å", "O3, O12 and O24": "1 P at 1.51 to 1.52 Å, 1 Al at 1.86 to 1.93 Å (P–O–Al 150 to 158°) and 1 Na at 2.58 to 2.65 Å", "O6 and O17": "1 P at 1.54 to 1.55 Å, 1 Al at 2.01 to 2.02 Å (P–O–Al 141 to 143°) and 3 Na at 2.32 to 2.56 Å", "O7, O8, O11 and O18": "1 P at 1.56 to 1.58 Å, 1 Ta at 1.95 to 1.98 Å (P–O–Ta 147 to 160°) and 1 Na at 2.52 to 2.78 Å", "O9, O19 and O20": "1 P at 1.50 to 1.51 Å and 1 Al at 1.81 to 1.89 Å (P–O–Al 153 to 162°)", "O14": "1 P at 1.58 Å, 1 Ta at 1.96 Å (P–O–Ta 144°) and 1 Na at 2.34 Å", "O16": "1 P at 1.56 Å and 1 Ta at 1.96 Å (P–O–Ta 153°)"}, "shortest_distances_of_other_pairs_Å": {"Na–P": 2.84, "Na–Al": 3.02, "Na–Ta": 3.12, "Na–Na": 3.29}, "lowest_mixture_of_other_formulas": [{"formula": "Na3Al3(PO4)4", "space_group": "C2/c", "share_of_atoms": 0.483, "formation_energy_eV_per_atom": -2.747, "structure_is_by_analogy": true}, {"formula": "NaAlTa(PO4)3", "space_group": "R3c", "share_of_atoms": 0.418, "formation_energy_eV_per_atom": -2.738, "structure_is_from": "the Materials Project"}, {"formula": "Na4P2O7", "space_group": "P2_12_12_1", "share_of_atoms": 0.081, "formation_energy_eV_per_atom": -2.422, "structure_is_from": "the Materials Project"}, {"formula": "NaTa2O4(PO4)", "space_group": "P2_12_12_1", "share_of_atoms": 0.019, "formation_energy_eV_per_atom": -2.854, "structure_is_by_analogy": true}], "energy_above_that_mixture_meV_per_atom": 2}, "structure": {"cell": {"a": 8.493, "b": 8.491, "c": 8.681, "alpha": 60.5, "beta": 60.63, "gamma": 60.04}, "sites": [["Na", "1a", 0, 0, 0], ["Na", "1a", 0.0997, 0.7515, 0.7421], ["Na", "1a", 0.364, 0.3597, 1.0122], ["Na", "1a", 0.6307, 0.2813, 0.2369], ["Al", "1a", 0.2563, 0.893, 0.3176], ["Al", "1a", 0.7599, 0.4037, 0.8032], ["Al", "1a", 0.9632, 0.6061, 0.1907], ["Ta", "1a", 0.4763, 0.1111, 0.6714], ["P", "1a", 0.0678, 0.2922, 0.0048], ["P", "1a", 0.1395, 0.2155, 0.4954], ["P", "1a", 0.3685, 0.7026, 0.01], ["P", "1a", 0.5715, 0.5168, 0.5035], ["P", "1a", 0.6544, 0.9963, 0.0054], ["P", "1a", 0.8768, 0.784, 0.4863], ["O", "1a", 0.0446, 0.8059, 0.4834], ["O", "1a", 0.0494, 0.4688, 0.026], ["O", "1a", 0.0992, 0.1069, 0.1681], ["O", "1a", 0.1233, 0.3916, 0.3209], ["O", "1a", 0.1662, 0.0361, 0.4748], ["O", "1a", 0.1951, 0.6849, 0.0116], ["O", "1a", 0.2508, 0.2637, 0.8301], ["O", "1a", 0.3279, 0.1831, 0.5178], ["O", "1a", 0.3346, 0.7341, 0.1815], ["O", "1a", 0.3907, 0.6892, 0.4855], ["O", "1a", 0.3979, 0.8845, 0.8366], ["O", "1a", 0.4689, 0.9802, 0.163], ["O", "1a", 0.5422, 0.5231, 0.9827], ["O", "1a", 0.5451, 0.3433, 0.5071], ["O", "1a", 0.5907, 0.4586, 0.692], ["O", "1a", 0.6304, 0.0393, 0.8201], ["O", "1a", 0.6835, 0.1701, 0.9894], ["O", "1a", 0.6996, 0.9754, 0.5038], ["O", "1a", 0.75, 0.5397, 0.3392], ["O", "1a", 0.8238, 0.6194, 0.6557], ["O", "1a", 0.8374, 0.8224, 0.018], ["O", "1a", 0.8944, 0.3223, 0.9693], ["O", "1a", 0.9084, 0.774, 0.3025], ["O", "1a", 0.9752, 0.2418, 0.675]], "relaxed_in": "r²SCAN", "before_relaxation": {"source": "a calculated one from the Materials Project", "space_group": "P1", "cell": {"a": 8.579, "b": 8.581, "c": 8.731, "alpha": 60.68, "beta": 60.69, "gamma": 60.06}, "sites": [["Na", "1a", 0, 0, 0], ["Na", "1a", 0.1025, 0.7551, 0.7374], ["Na", "1a", 0.3636, 0.3647, 0.9983], ["Na", "1a", 0.6181, 0.2719, 0.2355], ["Al", "1a", 0.2563, 0.8957, 0.3168], ["Al", "1a", 0.7609, 0.4072, 0.8017], ["Al", "1a", 0.9613, 0.6067, 0.1857], ["Ta", "1a", 0.4737, 0.1117, 0.6682], ["P", "1a", 0.0652, 0.2941, 0.0041], ["P", "1a", 0.1383, 0.2177, 0.4925], ["P", "1a", 0.3659, 0.7069, 0.0052], ["P", "1a", 0.5747, 0.5175, 0.4961], ["P", "1a", 0.6513, 0.9969, 0.0064], ["P", "1a", 0.8771, 0.7817, 0.488], ["O", "1a", 0.0429, 0.8112, 0.4792], ["O", "1a", 0.0492, 0.4765, 0.0126], ["O", "1a", 0.1017, 0.1165, 0.1702], ["O", "1a", 0.1173, 0.3871, 0.3157], ["O", "1a", 0.167, 0.0328, 0.4811], ["O", "1a", 0.193, 0.6867, 0.0092], ["O", "1a", 0.2441, 0.2609, 0.8272], ["O", "1a", 0.3285, 0.1933, 0.5065], ["O", "1a", 0.3298, 0.7459, 0.173], ["O", "1a", 0.3898, 0.6846, 0.4836], ["O", "1a", 0.3951, 0.8853, 0.8279], ["O", "1a", 0.472, 0.9757, 0.1706], ["O", "1a", 0.539, 0.5259, 0.9817], ["O", "1a", 0.551, 0.3383, 0.5077], ["O", "1a", 0.5997, 0.4655, 0.6805], ["O", "1a", 0.6188, 0.0369, 0.8264], ["O", "1a", 0.6774, 0.1741, 0.9861], ["O", "1a", 0.697, 0.9714, 0.5037], ["O", "1a", 0.7464, 0.5439, 0.3257], ["O", "1a", 0.8296, 0.619, 0.6627], ["O", "1a", 0.838, 0.8282, 0.0129], ["O", "1a", 0.8887, 0.3165, 0.9786], ["O", "1a", 0.9077, 0.7647, 0.3079], ["O", "1a", 0.9774, 0.247, 0.673]]}}, "notes_on_the_results": {"notes": ["Through their 8 O, Na1 and Na3 each share faces with 2 Al, edges with 2 Na and 3 P, and corners with 2 Na, 1 Al, 1 Ta and 2 P. Through its 6 O, Na2 shares faces with 2 Al, edges with 2 Na, and corners with 6 P. Through its 6 O, Na4 shares faces with 1 Al and 1 Ta, edges with 2 Na, and corners with 6 P. Through its 6 O, Al1 shares a face with 1 Na, and corners with 2 Na and 6 P. Through their 6 O, Al2 and Al3 each share faces with 3 Na, and corners with 6 P. Through its 6 O, Ta shares a face with 1 Na, and corners with 2 Na and 6 P. Through their 4 O, P1, P3 and P5 each share edges with 2 Na, and corners with 2 Na, 3 Al and 1 Ta. Through its 4 O, P2 shares corners with 4 Na, 3 Al and 1 Ta. Through their 4 O, P4 and P6 each share corners with 3 Na, 3 Al and 1 Ta.", "The formation energy is relative to bcc Na, fcc Al, bcc Ta, black P (measured enthalpies usually start from red P or else from white P, which lies higher) and O₂ molecules.", "No moments survive from a start with parallel spins.", "The band gap is direct, at Γ. The conduction bands are as low at the zone-boundary point k = (0, 0, 0.5), to within 0.01 eV. Here k is in the reciprocal axes of the conventional cell."]}, "run_times": {"relaxation_and_ground_state": ["The learned potential PET-MAD, first guess at the structure, which DFT may not use (38 atoms): 24 s on 4 vCPUs (Intel Xeon).", "r²SCAN single point, 2 runs (38 atoms): 88 s (3×3×3 k-mesh, spin-polarised) and 94 s (108 k-points) on 4 vCPUs (Intel Xeon 6975P-C).", "r²SCAN single point (38 atoms, 3×3×3 k-mesh): 15 s on 16 vCPUs (Intel Xeon).", "r²SCAN relaxation (38 atoms, 3×3×3 k-mesh, 5 steps): 1.8 min on 4 vCPUs (Intel Xeon Platinum 8488C).", "r²SCAN single point with band energies, 2 runs (38 atoms, 3×3×3 k-mesh): 35 s (bands at 29 k-points) and 88 s (bands at 120 k-points) on 16 vCPUs (Intel Xeon).", "r²SCAN+SOC single point with band energies (38 atoms, 3×3×3 k-mesh, bands at 14 k-points): 27 s on 16 vCPUs (AMD EPYC).", "Together these used 65 vCPU-minutes."]}}